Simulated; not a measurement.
{"formula": "AgBiSeF2", "space_group": "Cmcm", "property": "band gap under pressure", "method": {"name": "r²SCAN, from cells of slightly less and more volume with the shape and atoms relaxed, at 0 K", "program": "dft", "known_error": "In our tests of r²SCAN on nine mostly stiff crystals without moments, the gap's dE/d ln V was on average 1.0 eV from the measured one and its dE/dP 7 meV per GPa, though a soft crystal's error per GPa can be many times that."}, "notes": ["The slopes leave out spin–orbit coupling, which can change them.", "The remaining notes are on the crystal's structure and ground state.", "r²SCAN puts Cu's and Ag's filled d levels too high, so such a compound's gap is typically 1 to 2 eV too narrow, and can close.", "With spin–orbit coupling a gap in r²SCAN is usually too narrow, so it needn't be nearer the real one than the gap without."], "caution": "Some of these results are doubtful; see the notes after them.", "structure": {"cell": {"a": 3.932, "b": 15.316, "c": 7.216}, "sites": [["Ag", "4a", 0, 0, 0], ["Bi", "4c", 0, 0.2597, 0.25], ["Se", "4c", 0, 0.8921, 0.25], ["F", "8f", 0, 0.3001, 0.5636]], "relaxed_in": "r²SCAN", "starting_structure": "a calculated one from the Open Quantum Materials Database"}, "values": {"gap_slope_with_pressure_meV_per_GPa": -1.8, "gap_slope_with_log_volume_eV": 0.06, "least_direct_gap_slope_with_log_volume_eV": -0.2, "hydrostatic_bulk_modulus_GPa": 35.4}, "ground_state": {"method": "r²SCAN", "program": "dft", "energy_above_hull_meV_per_atom": 104, "band_gap_eV": 2.12, "band_gap_with_spin_orbit_eV": 1.9, "magnetic_order": "none"}, "notes_on_the_results": {"notes": ["With 2% less and more volume (steps of 0.02 in ln V), and the shape and atoms relaxed, the pressure changes by +0.73 and −0.69 GPa, which is a bulk modulus of 35.4 GPa. Each 1% of volume changes a by 0.27%, b by 0.72% and c by 0.01%.", "The r²SCAN gap changes by −3 meV when squeezed and by −1 meV when stretched, so dE/d ln V is 0.06 eV and dE/dP is −1.8 meV per GPa. The two sides differ, so that slope is rough.", "The least direct gap changes by +1 meV when squeezed and by −7 meV when stretched, so its dE/d ln V is −0.20 eV and its dE/dP is 5.8 meV per GPa. The two sides differ, so that slope is rough.", "Its elastic constants didn't settle whether the structure is mechanically stable, and these results are for it with its symmetry kept.", "A slope of under 1 eV in the volume is within the method's error, so even its sign is unsure."]}, "run_times": {"this_property": ["r²SCAN relaxation in a fixed cell, 6 runs (10 atoms, 200 k-points): from 6 s (1 step) to 12 s (5 steps) on 16 vCPUs (AMD EPYC), summing to 52 s.", "r²SCAN single point with band energies, 3 runs (10 atoms, 48 k-points, bands at 27 k-points): 7 s each on 4 vCPUs (AMD EPYC), summing to 21 s.", "Together these used 15 vCPU-minutes."]}}